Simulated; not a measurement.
{"material": "amorphous Tm₀.₇Sc₀.₃O₁.₅ on GaN", "family": "amorphous insulators on GaN and silicon carbide", "design": {"channel": "GaN", "host": "Tm", "guest": "Sc", "share": 0.3, "nitrogen": 0}, "what": "one periodic stack of amorphous Tm₀.₇Sc₀.₃O₁.₅ and GaN(0001), with two interfaces", "formula": "Ga120Sc12Tm28H18N120O69", "method": "Quenched from the melt with the learned potential PET-MAD, and partly relaxed in r²SCAN (our DFT code) with the channel's inner planes held. The barriers use this stack's line-up, HSE06 edges for the channel, and dielectric-dependent PBE0 edges for the vibrating glass. The channel is two mirrored halves, whose backs are capped with hydrogen and face each other across a gap.", "check_against_measurements": {"summary": "Barriers for holes were compared with 18 photoemission values from three groups, mostly of simple oxides on GaN. A change of insulator within one group's values was 0.63 eV off, against 1.03 eV for predicting no change, but among the metal oxides alone it was hardly better than predicting no change. Barriers for electrons failed the same check (1.6 eV off, no better than no change), and oxynitrides, the interface's own dipole and the other properties are unchecked.", "properties": {"barrier for holes": {"bar": "missed, with an error in a change of 0.63 eV, where 0.5 was allowed and predicting no change gives 1.03", "least_change_taken_as_resolved": "0.65 eV"}}, "failed": {"barrier for electrons": "an error in a change of 1.63 eV, against a bar of 0.50 and 1.60 for predicting no change"}}, "known_limit": "Against 12 measured cases on GaN and SiC, ten of this method's conduction edges were within about 0.8 eV, as often high as low. MgO's was about 3 eV too low, and that of an oxide of Al and Ti 1.5 eV too high. So a change in the barrier for electrons between insulators was no better than predicting none. Where our DFT code holds a lanthanide's 4f shell in the core, it uses pslibrary's PAW files with an added f projector. That projector was set by agreement with VASP, so a repeat in VASP isn't wholly independent.", "caveats": ["The learned potential treated Tm as Lu. DFT has Tm with its 4f shell in the core, so the edges leave out any 4f levels.", "By our own rule, a cell is partly crystallised if its cations' strongest Bragg peak is over half a perfect crystal's. Glassy ones have 0.15 to 0.4 of it, and some lie between.", "The hybrid's gaps of these glasses can miss those of real films by about 2 eV either way. Silica's is 9.9 eV against a measured 8.9 (Afanas'ev and Stesmans, 2000), and MgO's barriers on GaN are 2.3 eV for holes and 0.1 for electrons, against a measured 1.2 and 2.8 (Supardan and colleagues, 2019)."], "quench_ps": 13.8, "partly_crystallised": false, "strongest_bragg_peak_of_the_cations": 0.314, "barriers_ev": {"electrons": 1.968, "holes": 0.734}, "r2scan_gap_at_one_k_point_ev": 2.232, "largest_force_left_ev_angstrom": 0.121, "structure_from_learned_potential": {"lattice_angstrom": [[9.567, 5.524, 0.0], [-9.567, 5.524, 0.0], [0.0, 0.0, 44.973]], "sites_fractional": [["Ga", 0.996, 0.4914, 0.6256], ["Ga", 0.1674, 0.8291, 0.6255], ["Ga", 0.0007, 0.9949, 0.6253], ["Ga", 0.1633, 0.3267, 0.623], ["Ga", 0.3338, 0.6632, 0.616], ["Ga", 0.3326, 0.1639, 0.6225], ["Ga", 0.5046, 0.4982, 0.6233], ["Ga", 0.6719, 0.8273, 0.6247], ["Ga", 0.5031, 0.9974, 0.6216], ["Ga", 0.6647, 0.3301, 0.6232], ["Ga", 0.8359, 0.6619, 0.6253], ["Ga", 0.832, 0.1599, 0.6234], ["N", 0.1645, 0.6609, 0.6104], ["N", 0.3325, 0.9942, 0.6097], ["N", 0.1643, 0.1606, 0.609], ["N", 0.334, 0.4957, 0.6096], ["N", 0.5039, 0.8284, 0.6093], ["N", 0.4989, 0.33, 0.6085], ["N", 0.6709, 0.6632, 0.6095], ["N", 0.8342, 0.9951, 0.6095], ["N", 0.6683, 0.1648, 0.6089], ["N", 0.8343, 0.4973, 0.6097], ["N", 0.0019, 0.8287, 0.6107], ["N", 0.9981, 0.3291, 0.6096], ["Ga", 0.1641, 0.666, 0.5658], ["Ga", 0.3326, 0.9992, 0.5661], ["Ga", 0.1657, 0.165, 0.566], ["Ga", 0.3336, 0.4975, 0.5652], ["Ga", 0.5026, 0.8343, 0.5651], ["Ga", 0.5001, 0.3326, 0.5657], ["Ga", 0.668, 0.6665, 0.5662], ["Ga", 0.8341, 0.9996, 0.5663], ["Ga", 0.6678, 0.1675, 0.5657], ["Ga", 0.8334, 0.5002, 0.5665], ["Ga", 0.9999, 0.8329, 0.5669], ["Ga", 0.9993, 0.333, 0.5663], ["N", 0.0, 0.5, 0.5519], ["N", 0.1667, 0.8333, 0.5519], ["N", 0.0, 0.0, 0.5519], ["N", 0.1667, 0.3333, 0.5519], ["N", 0.3333, 0.6667, 0.5519], ["N", 0.3333, 0.1667, 0.5519], ["N", 0.5, 0.5, 0.5519], ["N", 0.6667, 0.8333, 0.5519], ["N", 0.5, 0.0, 0.5519], ["N", 0.6667, 0.3333, 0.5519], ["N", 0.8333, 0.6667, 0.5519], ["N", 0.8333, 0.1667, 0.5519], ["Ga", 0.0, 0.5, 0.5084], ["Ga", 0.1667, 0.8333, 0.5084], ["Ga", 0.0, 0.0, 0.5084], ["Ga", 0.1667, 0.3333, 0.5084], ["Ga", 0.3333, 0.6667, 0.5084], ["Ga", 0.3333, 0.1667, 0.5084], ["Ga", 0.5, 0.5, 0.5084], ["Ga", 0.6667, 0.8333, 0.5084], ["Ga", 0.5, 0.0, 0.5084], ["Ga", 0.6667, 0.3333, 0.5084], ["Ga", 0.8333, 0.6667, 0.5084], ["Ga", 0.8333, 0.1667, 0.5084], ["N", 0.1667, 0.6667, 0.4941], ["N", 0.3333, 1.0, 0.4941], ["N", 0.1667, 0.1667, 0.4941], ["N", 0.3333, 0.5, 0.4941], ["N", 0.5, 0.8333, 0.4941], ["N", 0.5, 0.3333, 0.4941], ["N", 0.6667, 0.6667, 0.4941], ["N", 0.8333, 1.0, 0.4941], ["N", 0.6667, 0.1667, 0.4941], ["N", 0.8333, 0.5, 0.4941], ["N", 0.0, 0.8333, 0.4941], ["N", 1.0, 0.3333, 0.4941], ["Ga", 0.1667, 0.6667, 0.4506], ["Ga", 0.3333, 1.0, 0.4506], ["Ga", 0.1667, 0.1667, 0.4506], ["Ga", 0.3333, 0.5, 0.4506], ["Ga", 0.5, 0.8333, 0.4506], ["Ga", 0.5, 0.3333, 0.4506], ["Ga", 0.6667, 0.6667, 0.4506], ["Ga", 0.8333, 1.0, 0.4506], ["Ga", 0.6667, 0.1667, 0.4506], ["Ga", 0.8333, 0.5, 0.4506], ["Ga", 0.0, 0.8333, 0.4506], ["Ga", 1.0, 0.3333, 0.4506], ["N", 0.0, 0.5, 0.4364], ["N", 0.1667, 0.8333, 0.4364], ["N", 0.0, 0.0, 0.4364], ["N", 0.1667, 0.3333, 0.4364], ["N", 0.3333, 0.6667, 0.4364], ["N", 0.3333, 0.1667, 0.4364], ["N", 0.5, 0.5, 0.4364], ["N", 0.6667, 0.8333, 0.4364], ["N", 0.5, 0.0, 0.4364], ["N", 0.6667, 0.3333, 0.4364], ["N", 0.8333, 0.6667, 0.4364], ["N", 0.8333, 0.1667, 0.4364], ["Ga", 0.0, 0.5, 0.3929], ["Ga", 0.1667, 0.8333, 0.3929], ["Ga", 0.0, 0.0, 0.3929], ["Ga", 0.1667, 0.3333, 0.3929], ["Ga", 0.3333, 0.6667, 0.3929], ["Ga", 0.3333, 0.1667, 0.3929], ["Ga", 0.5, 0.5, 0.3929], ["Ga", 0.6667, 0.8333, 0.3929], ["Ga", 0.5, 0.0, 0.3929], ["Ga", 0.6667, 0.3333, 0.3929], ["Ga", 0.8333, 0.6667, 0.3929], ["Ga", 0.8333, 0.1667, 0.3929], ["N", 0.1667, 0.6667, 0.3786], ["N", 0.3333, 1.0, 0.3786], ["N", 0.1667, 0.1667, 0.3786], ["N", 0.3333, 0.5, 0.3786], ["N", 0.5, 0.8333, 0.3786], ["N", 0.5, 0.3333, 0.3786], ["N", 0.6667, 0.6667, 0.3786], ["N", 0.8333, 1.0, 0.3786], ["N", 0.6667, 0.1667, 0.3786], ["N", 0.8333, 0.5, 0.3786], ["N", 0.0, 0.8333, 0.3786], ["N", 1.0, 0.3333, 0.3786], ["H", 0.3333, 1.0, 0.356], ["H", 0.1667, 0.1667, 0.356], ["H", 0.3333, 0.5, 0.356], ["H", 0.5, 0.8333, 0.356], ["H", 0.6667, 0.6667, 0.356], ["H", 0.6667, 0.1667, 0.356], ["H", 0.8333, 0.5, 0.356], ["H", 0.0, 0.8333, 0.356], ["H", 1.0, 0.3333, 0.356], ["Ga", 0.9969, 0.504, 0.0005], ["Ga", 0.1682, 0.8428, 0.9972], ["Ga", 0.996, 0.0054, 0.9986], ["Ga", 0.1642, 0.3339, 0.0079], ["Ga", 0.3284, 0.6714, 0.997], ["Ga", 0.3349, 0.1711, 0.0006], ["Ga", 0.495, 0.5013, 0.9999], ["Ga", 0.6631, 0.8354, 0.9961], ["Ga", 0.5003, 0.0074, 0.9972], ["Ga", 0.6613, 0.3383, 0.0024], ["Ga", 0.8311, 0.6692, 0.0075], ["Ga", 0.8276, 0.1659, 0.0008], ["N", 0.1641, 0.6726, 0.0129], ["N", 0.3331, 0.004, 0.0143], ["N", 0.1632, 0.1663, 0.0151], ["N", 0.329, 0.5053, 0.0139], ["N", 0.4977, 0.8346, 0.0121], ["N", 0.4964, 0.339, 0.0159], ["N", 0.6634, 0.6701, 0.0135], ["N", 0.8277, 0.9986, 0.0138], ["N", 0.665, 0.1716, 0.0147], ["N", 0.8323, 0.5036, 0.0161], ["N", 0.9989, 0.8388, 0.0131], ["N", 0.9966, 0.3345, 0.0146], ["Ga", 0.1674, 0.6684, 0.0568], ["Ga", 0.3342, 0.0002, 0.0572], ["Ga", 0.1666, 0.1649, 0.0587], ["Ga", 0.3345, 0.5029, 0.0582], ["Ga", 0.5, 0.8341, 0.0562], ["Ga", 0.4993, 0.3337, 0.0584], ["Ga", 0.6647, 0.6678, 0.0581], ["Ga", 0.8321, 0.999, 0.0572], ["Ga", 0.6654, 0.1661, 0.0577], ["Ga", 0.8332, 0.4991, 0.0593], ["Ga", 0.0026, 0.8359, 0.0579], ["Ga", 0.9978, 0.3331, 0.0587], ["N", 0.0, 0.5, 0.072], ["N", 0.1667, 0.8333, 0.072], ["N", 0.0, 0.0, 0.072], ["N", 0.1667, 0.3333, 0.072], ["N", 0.3333, 0.6667, 0.072], ["N", 0.3333, 0.1667, 0.072], ["N", 0.5, 0.5, 0.072], ["N", 0.6667, 0.8333, 0.072], ["N", 0.5, 0.0, 0.072], ["N", 0.6667, 0.3333, 0.072], ["N", 0.8333, 0.6667, 0.072], ["N", 0.8333, 0.1667, 0.072], ["Ga", 0.0, 0.5, 0.1155], ["Ga", 0.1667, 0.8333, 0.1155], ["Ga", 0.0, 0.0, 0.1155], ["Ga", 0.1667, 0.3333, 0.1155], ["Ga", 0.3333, 0.6667, 0.1155], ["Ga", 0.3333, 0.1667, 0.1155], ["Ga", 0.5, 0.5, 0.1155], ["Ga", 0.6667, 0.8333, 0.1155], ["Ga", 0.5, 0.0, 0.1155], ["Ga", 0.6667, 0.3333, 0.1155], ["Ga", 0.8333, 0.6667, 0.1155], ["Ga", 0.8333, 0.1667, 0.1155], ["N", 0.1667, 0.6667, 0.1297], ["N", 0.3333, 1.0, 0.1297], ["N", 0.1667, 0.1667, 0.1297], ["N", 0.3333, 0.5, 0.1297], ["N", 0.5, 0.8333, 0.1297], ["N", 0.5, 0.3333, 0.1297], ["N", 0.6667, 0.6667, 0.1297], ["N", 0.8333, 1.0, 0.1297], ["N", 0.6667, 0.1667, 0.1297], ["N", 0.8333, 0.5, 0.1297], ["N", 0.0, 0.8333, 0.1297], ["N", 1.0, 0.3333, 0.1297], ["Ga", 0.1667, 0.6667, 0.1732], ["Ga", 0.3333, 1.0, 0.1732], ["Ga", 0.1667, 0.1667, 0.1732], ["Ga", 0.3333, 0.5, 0.1732], ["Ga", 0.5, 0.8333, 0.1732], ["Ga", 0.5, 0.3333, 0.1732], ["Ga", 0.6667, 0.6667, 0.1732], ["Ga", 0.8333, 1.0, 0.1732], ["Ga", 0.6667, 0.1667, 0.1732], ["Ga", 0.8333, 0.5, 0.1732], ["Ga", 0.0, 0.8333, 0.1732], ["Ga", 1.0, 0.3333, 0.1732], ["N", 0.0, 0.5, 0.1875], ["N", 0.1667, 0.8333, 0.1875], ["N", 0.0, 0.0, 0.1875], ["N", 0.1667, 0.3333, 0.1875], ["N", 0.3333, 0.6667, 0.1875], ["N", 0.3333, 0.1667, 0.1875], ["N", 0.5, 0.5, 0.1875], ["N", 0.6667, 0.8333, 0.1875], ["N", 0.5, 0.0, 0.1875], ["N", 0.6667, 0.3333, 0.1875], ["N", 0.8333, 0.6667, 0.1875], ["N", 0.8333, 0.1667, 0.1875], ["Ga", 0.0, 0.5, 0.231], ["Ga", 0.1667, 0.8333, 0.231], ["Ga", 0.0, 0.0, 0.231], ["Ga", 0.1667, 0.3333, 0.231], ["Ga", 0.3333, 0.6667, 0.231], ["Ga", 0.3333, 0.1667, 0.231], ["Ga", 0.5, 0.5, 0.231], ["Ga", 0.6667, 0.8333, 0.231], ["Ga", 0.5, 0.0, 0.231], ["Ga", 0.6667, 0.3333, 0.231], ["Ga", 0.8333, 0.6667, 0.231], ["Ga", 0.8333, 0.1667, 0.231], ["N", 0.1667, 0.6667, 0.2452], ["N", 0.3333, 1.0, 0.2452], ["N", 0.1667, 0.1667, 0.2452], ["N", 0.3333, 0.5, 0.2452], ["N", 0.5, 0.8333, 0.2452], ["N", 0.5, 0.3333, 0.2452], ["N", 0.6667, 0.6667, 0.2452], ["N", 0.8333, 1.0, 0.2452], ["N", 0.6667, 0.1667, 0.2452], ["N", 0.8333, 0.5, 0.2452], ["N", 0.0, 0.8333, 0.2452], ["N", 1.0, 0.3333, 0.2452], ["H", 0.3333, 1.0, 0.2679], ["H", 0.1667, 0.1667, 0.2679], ["H", 0.3333, 0.5, 0.2679], ["H", 0.5, 0.8333, 0.2679], ["H", 0.6667, 0.6667, 0.2679], ["H", 0.6667, 0.1667, 0.2679], ["H", 0.8333, 0.5, 0.2679], ["H", 0.0, 0.8333, 0.2679], ["H", 1.0, 0.3333, 0.2679], ["O", 0.0287, 0.9849, 0.8965], ["O", 0.7969, 0.0638, 0.8939], ["Tm", 0.68, 0.506, 0.8685], ["Sc", 0.6198, 0.9383, 0.8665], ["Tm", 0.3375, 0.3341, 0.6872], ["Tm", 0.0082, 0.1606, 0.6912], ["O", 0.6746, 0.8363, 0.9544], ["O", 0.1628, 0.3135, 0.663], ["Sc", 0.1303, 0.7156, 0.783], ["Sc", 0.2862, 0.3477, 0.7535], ["Tm", 0.8073, 0.303, 0.6906], ["O", 0.3034, 0.9914, 0.901], ["O", 0.1803, 0.8775, 0.9574], ["O", 0.0005, 0.0327, 0.9582], ["O", 0.0275, 0.5081, 0.7985], ["O", 0.935, 0.3546, 0.9109], ["O", 0.303, 0.0423, 0.8414], ["O", 0.1801, 0.1811, 0.7219], ["O", 0.4554, 0.8301, 0.8381], ["Tm", 0.1188, 0.8705, 0.8708], ["Tm", 0.5007, 0.7033, 0.8078], ["O", 0.2053, 0.9289, 0.7863], ["O", 0.5054, 0.9857, 0.662], ["Sc", 0.8414, 0.7739, 0.8256], ["Sc", 0.3651, 0.9318, 0.8159], ["Sc", 0.6578, 0.4834, 0.6895], ["O", 0.6233, 0.1168, 0.7208], ["O", 0.4865, 0.5156, 0.96], ["O", 0.2853, 0.5208, 0.9009], ["O", 0.8193, 0.1617, 0.9598], ["O", 0.025, 0.9426, 0.8365], ["O", 0.7729, 0.4026, 0.8407], ["Tm", 0.8231, 0.2813, 0.8721], ["Tm", 0.1381, 0.9891, 0.745], ["Sc", 0.8389, 0.8225, 0.6917], ["O", 0.5007, 0.3408, 0.7166], ["O", 0.9646, 0.2939, 0.7163], ["O", 0.8236, 0.145, 0.6647], ["Tm", 0.3524, 0.0051, 0.6841], ["Sc", 0.8312, 0.0137, 0.9359], ["O", 0.5037, 0.0197, 0.9575], ["O", 0.891, 0.682, 0.8601], ["O", 0.3145, 0.6684, 0.9555], ["O", 0.0545, 0.6254, 0.7432], ["O", 0.9198, 0.6869, 0.7953], ["Tm", 0.5226, 0.2135, 0.7474], ["Tm", 0.1193, 0.5321, 0.9244], ["O", 0.1717, 0.754, 0.8354], ["O", 0.4858, 0.3452, 0.8481], ["Tm", 0.3359, 0.3919, 0.8715], ["O", 0.3374, 0.7685, 0.7835], ["O", 0.1616, 0.231, 0.8426], ["O", 0.9766, 0.8051, 0.7231], ["Tm", 0.0169, 0.6552, 0.694], ["Tm", 0.1836, 0.0552, 0.9314], ["O", 0.3259, 0.5331, 0.8357], ["Tm", 0.4854, 0.6574, 0.9271], ["O", 0.3447, 0.4827, 0.7201], ["O", 0.4783, 0.8174, 0.8985], ["O", 0.4645, 0.5368, 0.7745], ["Tm", 0.5053, 0.3627, 0.9344], ["Tm", 0.3458, 0.8695, 0.9309], ["Tm", 0.6458, 0.9626, 0.6901], ["O", 0.0211, 0.0322, 0.7784], ["Sc", 0.5151, 0.6472, 0.734], ["O", 0.3509, 0.2345, 0.7799], ["O", 0.1654, 0.7105, 0.9001], ["O", 0.5485, 0.5342, 0.8993], ["Tm", 0.5261, 0.4157, 0.8024], ["Tm", 0.9521, 0.0624, 0.8607], ["O", 0.8136, 0.4737, 0.7161], ["O", 0.7509, 0.89, 0.8431], ["O", 0.9862, 0.9798, 0.6661], ["O", 0.4892, 0.8001, 0.7172], ["Tm", 0.7174, 0.2304, 0.8079], ["O", 0.638, 0.6126, 0.8261], ["O", 0.9836, 0.4847, 0.6663], ["O", 0.3378, 0.2047, 0.9614], ["O", 0.6822, 0.8198, 0.6654], ["O", 0.5117, 0.4932, 0.6638], ["O", 0.6721, 0.3841, 0.7775], ["O", 0.5224, 0.0764, 0.7879], ["Tm", 0.8391, 0.0309, 0.7629], ["O", 0.1786, 0.8206, 0.6671], ["O", 0.1432, 0.3592, 0.7756], ["O", 0.6321, 0.8551, 0.7725], ["O", 0.3374, 0.245, 0.9026], ["Sc", 0.1815, 0.0829, 0.8109], ["O", 0.8908, 0.2081, 0.8355], ["Tm", 0.4549, 0.1639, 0.8748], ["Tm", 0.2786, 0.6672, 0.8648], ["Sc", 0.7944, 0.3168, 0.9412], ["O", 0.6565, 0.3278, 0.901], ["O", 0.8323, 0.9806, 0.717], ["Tm", 0.1028, 0.3758, 0.8218], ["O", 0.3392, 0.0034, 0.731], ["O", 0.6667, 0.3686, 0.9626], ["O", 0.8346, 0.2144, 0.7737], ["O", 0.8419, 0.6597, 0.6675], ["O", 0.054, 0.4799, 0.8582], ["O", 0.6655, 0.3361, 0.6637], ["O", 0.33, 0.1584, 0.6633], ["Sc", 0.9678, 0.573, 0.8347], ["Tm", 0.8303, 0.6088, 0.7516], ["O", 0.6914, 0.6482, 0.7217], ["Tm", 0.4789, 0.9179, 0.7524], ["Tm", 0.0003, 0.4052, 0.7549], ["O", 0.9704, 0.4809, 0.9608], ["O", 0.6079, 0.112, 0.8544]]}, "structure_after_r2scan": {"lattice_angstrom": [[9.567, 5.524, 0.0], [-9.567, 5.524, 0.0], [0.0, 0.0, 44.973]], "sites_fractional": [["Ga", 0.9961, 0.4917, 0.6257], ["Ga", 0.1689, 0.8305, 0.626], ["Ga", 0.0008, 0.9949, 0.6254], ["Ga", 0.1636, 0.327, 0.6233], ["Ga", 0.3346, 0.6636, 0.6168], ["Ga", 0.3329, 0.1649, 0.6227], ["Ga", 0.5052, 0.4983, 0.6233], ["Ga", 0.6728, 0.827, 0.6246], ["Ga", 0.5036, 0.9972, 0.6213], ["Ga", 0.6649, 0.3307, 0.6231], ["Ga", 0.8368, 0.6622, 0.6254], ["Ga", 0.8326, 0.1598, 0.6236], ["N", 0.1655, 0.6619, 0.6105], ["N", 0.3334, 0.9954, 0.6096], ["N", 0.1645, 0.161, 0.609], ["N", 0.3345, 0.496, 0.6096], ["N", 0.5047, 0.8281, 0.609], ["N", 0.499, 0.3302, 0.6084], ["N", 0.6718, 0.6629, 0.6094], ["N", 0.8349, 0.9953, 0.6093], ["N", 0.669, 0.1652, 0.6088], ["N", 0.8347, 0.4977, 0.6095], ["N", 0.003, 0.829, 0.6107], ["N", 0.9986, 0.3292, 0.6096], ["Ga", 0.1642, 0.6662, 0.5662], ["Ga", 0.3325, 0.9994, 0.5664], ["Ga", 0.1657, 0.1651, 0.5663], ["Ga", 0.3335, 0.4976, 0.5656], ["Ga", 0.5026, 0.8341, 0.5653], ["Ga", 0.5001, 0.3327, 0.5659], ["Ga", 0.6682, 0.6665, 0.5664], ["Ga", 0.8342, 0.9998, 0.5665], ["Ga", 0.6679, 0.1676, 0.5659], ["Ga", 0.8335, 0.5004, 0.5666], ["Ga", 1.0, 0.8329, 0.5672], ["Ga", 0.9994, 0.333, 0.5665], ["N", 0.0, 0.5, 0.5519], ["N", 0.1667, 0.8333, 0.5519], ["N", 0.0, 0.0, 0.5519], ["N", 0.1667, 0.3333, 0.5519], ["N", 0.3333, 0.6667, 0.5519], ["N", 0.3333, 0.1667, 0.5519], ["N", 0.5, 0.5, 0.5519], ["N", 0.6667, 0.8333, 0.5519], ["N", 0.5, 0.0, 0.5519], ["N", 0.6667, 0.3333, 0.5519], ["N", 0.8333, 0.6667, 0.5519], ["N", 0.8333, 0.1667, 0.5519], ["Ga", 0.0, 0.5, 0.5084], ["Ga", 0.1667, 0.8333, 0.5084], ["Ga", 0.0, 0.0, 0.5084], ["Ga", 0.1667, 0.3333, 0.5084], ["Ga", 0.3333, 0.6667, 0.5084], ["Ga", 0.3333, 0.1667, 0.5084], ["Ga", 0.5, 0.5, 0.5084], ["Ga", 0.6667, 0.8333, 0.5084], ["Ga", 0.5, 0.0, 0.5084], ["Ga", 0.6667, 0.3333, 0.5084], ["Ga", 0.8333, 0.6667, 0.5084], ["Ga", 0.8333, 0.1667, 0.5084], ["N", 0.1667, 0.6667, 0.4941], ["N", 0.3333, 1.0, 0.4941], ["N", 0.1667, 0.1667, 0.4941], ["N", 0.3333, 0.5, 0.4941], ["N", 0.5, 0.8333, 0.4941], ["N", 0.5, 0.3333, 0.4941], ["N", 0.6667, 0.6667, 0.4941], ["N", 0.8333, 1.0, 0.4941], ["N", 0.6667, 0.1667, 0.4941], ["N", 0.8333, 0.5, 0.4941], ["N", 0.0, 0.8333, 0.4941], ["N", 1.0, 0.3333, 0.4941], ["Ga", 0.1667, 0.6667, 0.4506], ["Ga", 0.3333, 1.0, 0.4506], ["Ga", 0.1667, 0.1667, 0.4506], ["Ga", 0.3333, 0.5, 0.4506], ["Ga", 0.5, 0.8333, 0.4506], ["Ga", 0.5, 0.3333, 0.4506], ["Ga", 0.6667, 0.6667, 0.4506], ["Ga", 0.8333, 1.0, 0.4506], ["Ga", 0.6667, 0.1667, 0.4506], ["Ga", 0.8333, 0.5, 0.4506], ["Ga", 0.0, 0.8333, 0.4506], ["Ga", 1.0, 0.3333, 0.4506], ["N", 0.0, 0.5, 0.4364], ["N", 0.1667, 0.8333, 0.4364], ["N", 0.0, 0.0, 0.4364], ["N", 0.1667, 0.3333, 0.4364], ["N", 0.3333, 0.6667, 0.4364], ["N", 0.3333, 0.1667, 0.4364], ["N", 0.5, 0.5, 0.4364], ["N", 0.6667, 0.8333, 0.4364], ["N", 0.5, 0.0, 0.4364], ["N", 0.6667, 0.3333, 0.4364], ["N", 0.8333, 0.6667, 0.4364], ["N", 0.8333, 0.1667, 0.4364], ["Ga", 0.0, 0.5, 0.3929], ["Ga", 0.1667, 0.8333, 0.3929], ["Ga", 0.0, 0.0, 0.3929], ["Ga", 0.1667, 0.3333, 0.3929], ["Ga", 0.3333, 0.6667, 0.3929], ["Ga", 0.3333, 0.1667, 0.3929], ["Ga", 0.5, 0.5, 0.3929], ["Ga", 0.6667, 0.8333, 0.3929], ["Ga", 0.5, 0.0, 0.3929], ["Ga", 0.6667, 0.3333, 0.3929], ["Ga", 0.8333, 0.6667, 0.3929], ["Ga", 0.8333, 0.1667, 0.3929], ["N", 0.1667, 0.6667, 0.3786], ["N", 0.3333, 1.0, 0.3786], ["N", 0.1667, 0.1667, 0.3786], ["N", 0.3333, 0.5, 0.3786], ["N", 0.5, 0.8333, 0.3786], ["N", 0.5, 0.3333, 0.3786], ["N", 0.6667, 0.6667, 0.3786], ["N", 0.8333, 1.0, 0.3786], ["N", 0.6667, 0.1667, 0.3786], ["N", 0.8333, 0.5, 0.3786], ["N", 0.0, 0.8333, 0.3786], ["N", 1.0, 0.3333, 0.3786], ["H", 0.3333, 1.0, 0.356], ["H", 0.1667, 0.1667, 0.356], ["H", 0.3333, 0.5, 0.356], ["H", 0.5, 0.8333, 0.356], ["H", 0.6667, 0.6667, 0.356], ["H", 0.6667, 0.1667, 0.356], ["H", 0.8333, 0.5, 0.356], ["H", 0.0, 0.8333, 0.356], ["H", 1.0, 0.3333, 0.356], ["Ga", 0.9981, 0.5048, 0.0001], ["Ga", 0.1696, 0.8438, 0.9973], ["Ga", 0.9977, 0.0066, 0.9988], ["Ga", 0.1658, 0.3342, 0.0076], ["Ga", 0.3295, 0.6713, 0.997], ["Ga", 0.3363, 0.172, 0.0009], ["Ga", 0.4972, 0.5023, 0.0002], ["Ga", 0.6652, 0.8365, 0.9961], ["Ga", 0.5011, 0.0072, 0.9975], ["Ga", 0.6629, 0.3386, 0.0029], ["Ga", 0.8326, 0.6693, 0.0071], ["Ga", 0.8288, 0.1661, 0.0007], ["N", 0.1654, 0.673, 0.013], ["N", 0.3345, 0.0048, 0.0146], ["N", 0.1648, 0.1671, 0.0154], ["N", 0.3306, 0.5056, 0.0141], ["N", 0.4992, 0.8346, 0.0122], ["N", 0.4982, 0.3399, 0.0163], ["N", 0.6657, 0.6715, 0.0138], ["N", 0.8293, 0.9996, 0.014], ["N", 0.6663, 0.1717, 0.015], ["N", 0.8342, 0.5044, 0.0162], ["N", 1.0, 0.8394, 0.0133], ["N", 0.9981, 0.3353, 0.0145], ["Ga", 0.1675, 0.6686, 0.0566], ["Ga", 0.3344, 0.0004, 0.0572], ["Ga", 0.1667, 0.1651, 0.0586], ["Ga", 0.3345, 0.5029, 0.0581], ["Ga", 0.5002, 0.8341, 0.056], ["Ga", 0.4993, 0.3338, 0.0585], ["Ga", 0.6652, 0.6681, 0.0579], ["Ga", 0.832, 0.999, 0.0571], ["Ga", 0.6655, 0.1659, 0.0577], ["Ga", 0.8335, 0.4994, 0.0591], ["Ga", 0.0026, 0.8359, 0.0576], ["Ga", 0.9979, 0.3331, 0.0583], ["N", 0.0, 0.5, 0.072], ["N", 0.1667, 0.8333, 0.072], ["N", 0.0, 0.0, 0.072], ["N", 0.1667, 0.3333, 0.072], ["N", 0.3333, 0.6667, 0.072], ["N", 0.3333, 0.1667, 0.072], ["N", 0.5, 0.5, 0.072], ["N", 0.6667, 0.8333, 0.072], ["N", 0.5, 0.0, 0.072], ["N", 0.6667, 0.3333, 0.072], ["N", 0.8333, 0.6667, 0.072], ["N", 0.8333, 0.1667, 0.072], ["Ga", 0.0, 0.5, 0.1155], ["Ga", 0.1667, 0.8333, 0.1155], ["Ga", 0.0, 0.0, 0.1155], ["Ga", 0.1667, 0.3333, 0.1155], ["Ga", 0.3333, 0.6667, 0.1155], ["Ga", 0.3333, 0.1667, 0.1155], ["Ga", 0.5, 0.5, 0.1155], ["Ga", 0.6667, 0.8333, 0.1155], ["Ga", 0.5, 0.0, 0.1155], ["Ga", 0.6667, 0.3333, 0.1155], ["Ga", 0.8333, 0.6667, 0.1155], ["Ga", 0.8333, 0.1667, 0.1155], ["N", 0.1667, 0.6667, 0.1297], ["N", 0.3333, 1.0, 0.1297], ["N", 0.1667, 0.1667, 0.1297], ["N", 0.3333, 0.5, 0.1297], ["N", 0.5, 0.8333, 0.1297], ["N", 0.5, 0.3333, 0.1297], ["N", 0.6667, 0.6667, 0.1297], ["N", 0.8333, 1.0, 0.1297], ["N", 0.6667, 0.1667, 0.1297], ["N", 0.8333, 0.5, 0.1297], ["N", 0.0, 0.8333, 0.1297], ["N", 1.0, 0.3333, 0.1297], ["Ga", 0.1667, 0.6667, 0.1732], ["Ga", 0.3333, 1.0, 0.1732], ["Ga", 0.1667, 0.1667, 0.1732], ["Ga", 0.3333, 0.5, 0.1732], ["Ga", 0.5, 0.8333, 0.1732], ["Ga", 0.5, 0.3333, 0.1732], ["Ga", 0.6667, 0.6667, 0.1732], ["Ga", 0.8333, 1.0, 0.1732], ["Ga", 0.6667, 0.1667, 0.1732], ["Ga", 0.8333, 0.5, 0.1732], ["Ga", 0.0, 0.8333, 0.1732], ["Ga", 1.0, 0.3333, 0.1732], ["N", 0.0, 0.5, 0.1875], ["N", 0.1667, 0.8333, 0.1875], ["N", 0.0, 0.0, 0.1875], ["N", 0.1667, 0.3333, 0.1875], ["N", 0.3333, 0.6667, 0.1875], ["N", 0.3333, 0.1667, 0.1875], ["N", 0.5, 0.5, 0.1875], ["N", 0.6667, 0.8333, 0.1875], ["N", 0.5, 0.0, 0.1875], ["N", 0.6667, 0.3333, 0.1875], ["N", 0.8333, 0.6667, 0.1875], ["N", 0.8333, 0.1667, 0.1875], ["Ga", 0.0, 0.5, 0.231], ["Ga", 0.1667, 0.8333, 0.231], ["Ga", 0.0, 0.0, 0.231], ["Ga", 0.1667, 0.3333, 0.231], ["Ga", 0.3333, 0.6667, 0.231], ["Ga", 0.3333, 0.1667, 0.231], ["Ga", 0.5, 0.5, 0.231], ["Ga", 0.6667, 0.8333, 0.231], ["Ga", 0.5, 0.0, 0.231], ["Ga", 0.6667, 0.3333, 0.231], ["Ga", 0.8333, 0.6667, 0.231], ["Ga", 0.8333, 0.1667, 0.231], ["N", 0.1667, 0.6667, 0.2452], ["N", 0.3333, 1.0, 0.2452], ["N", 0.1667, 0.1667, 0.2452], ["N", 0.3333, 0.5, 0.2452], ["N", 0.5, 0.8333, 0.2452], ["N", 0.5, 0.3333, 0.2452], ["N", 0.6667, 0.6667, 0.2452], ["N", 0.8333, 1.0, 0.2452], ["N", 0.6667, 0.1667, 0.2452], ["N", 0.8333, 0.5, 0.2452], ["N", 0.0, 0.8333, 0.2452], ["N", 1.0, 0.3333, 0.2452], ["H", 0.3333, 1.0, 0.2679], ["H", 0.1667, 0.1667, 0.2679], ["H", 0.3333, 0.5, 0.2679], ["H", 0.5, 0.8333, 0.2679], ["H", 0.6667, 0.6667, 0.2679], ["H", 0.6667, 0.1667, 0.2679], ["H", 0.8333, 0.5, 0.2679], ["H", 0.0, 0.8333, 0.2679], ["H", 1.0, 0.3333, 0.2679], ["O", 0.0267, 0.985, 0.8971], ["O", 0.7955, 0.0589, 0.8936], ["Tm", 0.684, 0.5066, 0.8695], ["Sc", 0.6191, 0.938, 0.8666], ["Tm", 0.3395, 0.3391, 0.6882], ["Tm", 0.0086, 0.1605, 0.6919], ["O", 0.6781, 0.8379, 0.9546], ["O", 0.1633, 0.3151, 0.6633], ["Sc", 0.1274, 0.713, 0.7843], ["Sc", 0.2894, 0.3499, 0.755], ["Tm", 0.8036, 0.3011, 0.6908], ["O", 0.3022, 0.9902, 0.9016], ["O", 0.1816, 0.8795, 0.9577], ["O", 0.0034, 0.0367, 0.9588], ["O", 0.0227, 0.5022, 0.7997], ["O", 0.936, 0.343, 0.9126], ["O", 0.3033, 0.0395, 0.842], ["O", 0.1828, 0.1843, 0.7224], ["O", 0.4563, 0.8296, 0.8382], ["Tm", 0.1189, 0.8681, 0.8715], ["Tm", 0.516, 0.706, 0.8105], ["O", 0.2047, 0.9276, 0.787], ["O", 0.5051, 0.9817, 0.6613], ["Sc", 0.8459, 0.7706, 0.8258], ["Sc", 0.3648, 0.9295, 0.816], ["Sc", 0.6593, 0.4864, 0.6895], ["O", 0.6175, 0.1157, 0.7189], ["O", 0.4918, 0.5192, 0.9606], ["O", 0.2885, 0.5205, 0.9016], ["O", 0.8184, 0.1601, 0.96], ["O", 0.0251, 0.94, 0.8371], ["O", 0.774, 0.4015, 0.8418], ["Tm", 0.8256, 0.2795, 0.8731], ["Tm", 0.1387, 0.989, 0.7457], ["Sc", 0.8415, 0.8223, 0.692], ["O", 0.5033, 0.3394, 0.7161], ["O", 0.9617, 0.2934, 0.7163], ["O", 0.8239, 0.1446, 0.6646], ["Tm", 0.3607, 0.0127, 0.6847], ["Sc", 0.8348, 0.0148, 0.9357], ["O", 0.5043, 0.0175, 0.958], ["O", 0.8948, 0.6819, 0.8608], ["O", 0.3142, 0.6662, 0.9557], ["O", 0.0509, 0.6225, 0.7442], ["O", 0.9199, 0.6858, 0.7955], ["Tm", 0.5238, 0.2134, 0.7477], ["Tm", 0.1187, 0.5279, 0.9241], ["O", 0.1713, 0.751, 0.836], ["O", 0.4875, 0.3442, 0.8495], ["Tm", 0.3362, 0.3893, 0.8725], ["O", 0.3333, 0.7673, 0.784], ["O", 0.1621, 0.2281, 0.8433], ["O", 0.9785, 0.805, 0.7227], ["Tm", 0.0213, 0.6563, 0.6946], ["Tm", 0.1852, 0.0582, 0.9316], ["O", 0.3302, 0.5326, 0.8369], ["Tm", 0.4868, 0.6571, 0.9273], ["O", 0.3508, 0.4867, 0.7218], ["O", 0.4762, 0.8156, 0.8986], ["O", 0.4695, 0.5364, 0.7764], ["Tm", 0.5083, 0.3639, 0.935], ["Tm", 0.3449, 0.8672, 0.9311], ["Tm", 0.6449, 0.9586, 0.6902], ["O", 0.0199, 0.029, 0.779], ["Sc", 0.521, 0.6524, 0.7364], ["O", 0.3514, 0.2322, 0.7803], ["O", 0.1655, 0.7093, 0.9005], ["O", 0.549, 0.5324, 0.9001], ["Tm", 0.5279, 0.4119, 0.8036], ["Tm", 0.9502, 0.0591, 0.8603], ["O", 0.8145, 0.4752, 0.7154], ["O", 0.7436, 0.8845, 0.841], ["O", 0.9871, 0.9805, 0.666], ["O", 0.4895, 0.7991, 0.7173], ["Tm", 0.7195, 0.2295, 0.8084], ["O", 0.6435, 0.6087, 0.8275], ["O", 0.9821, 0.4854, 0.666], ["O", 0.3385, 0.2082, 0.962], ["O", 0.6851, 0.8195, 0.6649], ["O", 0.5128, 0.4949, 0.6636], ["O", 0.6746, 0.3828, 0.7778], ["O", 0.5238, 0.0739, 0.788], ["Tm", 0.8364, 0.0249, 0.7635], ["O", 0.1832, 0.825, 0.6673], ["O", 0.144, 0.3588, 0.7764], ["O", 0.6274, 0.8451, 0.7718], ["O", 0.3399, 0.2437, 0.9035], ["Sc", 0.1833, 0.0813, 0.8116], ["O", 0.893, 0.2068, 0.8359], ["Tm", 0.4556, 0.1617, 0.8753], ["Tm", 0.2823, 0.6678, 0.8652], ["Sc", 0.7932, 0.316, 0.9415], ["O", 0.6607, 0.3272, 0.9021], ["O", 0.8316, 0.9795, 0.717], ["Tm", 0.106, 0.3753, 0.8227], ["O", 0.3388, 0.0029, 0.7319], ["O", 0.6682, 0.3693, 0.9634], ["O", 0.8321, 0.2088, 0.7737], ["O", 0.8448, 0.6606, 0.6674], ["O", 0.0551, 0.4772, 0.8599], ["O", 0.6646, 0.3371, 0.6633], ["O", 0.3316, 0.162, 0.6633], ["Sc", 0.97, 0.5697, 0.8362], ["Tm", 0.8286, 0.6041, 0.752], ["O", 0.6933, 0.6489, 0.7221], ["Tm", 0.4707, 0.9122, 0.7526], ["Tm", 0.9994, 0.4016, 0.7557], ["O", 0.9697, 0.4833, 0.9606], ["O", 0.6104, 0.1125, 0.8547]]}, "definitions": "The barrier for holes is the channel's valence edge less the insulator's, and that for electrons is the insulator's conduction edge less the channel's. By our own rule, the glass's valence edge passes over one filled level for every 20 anions, which in oxides usually puts it 0.2 to 0.7 eV under the highest, and with nitrogen can put it further. Its conduction edge passes over up to as many empty levels that are spread over fewer than ten atoms.", "run_times": ["r²SCAN and HSE06 on the channel's crystal in our DFT code (4 atoms): 11 s on 16 vCPUs (Intel Xeon).", "melt, quench and vibrations of the glass with PET-MAD, 6 runs (100 atoms): 1,256 to 1,985 s each on 4 vCPUs (AMD EPYC, Intel Xeon).", "r²SCAN relaxation of the glass in our DFT code, 6 runs (100 atoms): 142 to 377 s each on 16 vCPUs (Intel Xeon).", "levels of the glass in our DFT code, once with HSE06 and twice with dielectric-dependent PBE0, 6 runs (100 atoms): 324 to 745 s each on 16 vCPUs (Intel Xeon).", "melt and quench of the insulator on the channel with PET-MAD, 10 runs (277 atoms): 905 to 1,553 s each on 16 vCPUs (AMD EPYC, Intel Xeon).", "r²SCAN relaxation of the stack in our DFT code, 10 runs (367 atoms): 356 to 975 s each on 16 vCPUs (Intel Xeon)."]}